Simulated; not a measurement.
{"material": "amorphous Ge₃₁As₁₃Te₄₄Se₁₂", "family": "selector and phase-change alloys", "design": {"base": "Te", "second": "Se", "second_percent": 12, "third": "Ge", "third_percent": 31, "fourth": "As", "fourth_percent": 13}, "nominal_atomic_percent": {"As": 13.0, "Ge": 31.0, "Se": 12.0, "Te": 44.0}, "method": "One cell of this glass, which learned potentials quenched from the melt and DFT then relaxed. One cell's values scatter about the glass's. The melts were cooled under a load, which was chosen to bring six trial glasses near their measured densities. So fast a quench leaves more disorder than a real glass has, and the composition may really crystallise or unmix. VASP then calculated the cells in r²SCAN+rVV10 at one k-point, without spin. A cell counts as relaxed if no force is over 0.15 eV/Å. A learned potential proposes how the ions follow a strain or a field, and directions in which it slides are pinned. That can leave one cell's modulus a fifth too high. The moduli are Voigt's averages, an upper bound. Neighbours are counted within 0.4 Å of the sum of their covalent radii but not across four-membered rings, and their means are over the atoms. The mean bond length averages each kind of bond's median. The formation energy is from the elements' crystals and molecules, whose runs had their own cutoff and k-meshes, with no correction. The electrons' responses are plain r²SCAN's. The spectrum is of independent electrons on a finer mesh, with the empty bands raised by HSE06's shift. Tauc's line is fitted where α is 100,000 to 400,000 per cm. The index is at 1550 nm, from that spectrum alone. The index leaves out the defects' absorption, below the Tauc gap or under 0.25 eV in r²SCAN. A nearly gapless cell's index can be a fifth from the others'.", "check_against_measurements": {"summary": "Against measurements on chalcogenide films and glasses, this method's mean error, and its root-mean-square error in a change, were: density 3% low and 4% (32 cases, and 1 with no value); Young's modulus 14% low and 20% (32 cases); index 7% high and 11% (18 cases); dielectric constant κ 4% high and 24% (8 cases, and 2 with no value); Tauc gap 22% low and 29% (27 cases). Over amorphous materials of all sorts, they were 1% high and 2% for 50 bond lengths, and 1% high and 13% for 53 coordination numbers. Between like materials the Tauc gap did no better than predicting no change. There were too few cases to judge dielectric constant κ. No formation energy or thermal conductivity was compared.", "properties": {"density": {"bar": "met", "least_change_taken_as_resolved": "10%"}, "Young's modulus": {"bar": "missed, with an error in a change of 20%, against a bar of 13% and 44% for predicting no change", "least_change_taken_as_resolved": "22%"}, "refractive index": {"bar": "missed, with an error in a change of 11%, against a bar of 3.5% and 22% for predicting no change", "least_change_taken_as_resolved": "13%"}, "mean bond length": {"bar": "missed, with an error in a change of 2.7% among films, against a bar of 2% and 22% for predicting no change", "least_change_taken_as_resolved": "4%"}, "mean coordination number": {"bar": "missed, with an error in a change of 13% (15% among films), against a bar of 10% and 69% for predicting no change", "least_change_taken_as_resolved": "17%"}}, "failed": {"Tauc gap, between like materials": "an error in a change of 29%, against a bar of 9% and 24% for predicting no change"}}, "atoms_in_the_cell": {"As": 12, "Ge": 30, "Se": 12, "Te": 43}, "density_g_per_cm3": 5.27, "youngs_modulus_gpa": 27.637, "mean_coordination": 2.742, "mean_bond_length_angstrom": 2.592, "formation_energy_ev_per_atom": 0.011, "static_dielectric_constant": 22.462, "refractive_index": 4.071, "tauc_gap_ev": 0.748, "bulk_modulus_gpa": 19.91, "shear_modulus_gpa": 10.892, "electronic_dielectric_constant": 13.187, "hse06_gap_between_levels_at_gamma_ev": 0.986, "failures": [], "structure_from_the_learned_potential": {"cubic_cell_side_angstrom": 14.487, "positions_angstrom": {"As": [[10.728, 1.747, 13.959], [3.009, 10.078, 3.281], [3.275, 10.646, 10.442], [1.43, 5.942, 8.747], [11.931, 1.317, 10.297], [5.063, 13.401, 3.154], [5.771, 3.083, 3.191], [3.735, 6.895, 8.115], [0.202, 12.415, 0.137], [13.782, 2.904, 10.939], [6.418, 9.895, 5.249], [10.592, 13.832, 13.366]], "Ge": [[6.799, 4.542, 12.752], [11.283, 8.561, 9.403], [2.07, 8.873, 1.309], [5.408, 9.742, 2.953], [12.646, 14.166, 11.997], [6.429, 13.566, 5.263], [5.275, 7.333, 10.717], [9.028, 10.698, 7.402], [2.55, 7.866, 4.295], [11.508, 4.259, 5.313], [7.922, 2.339, 4.214], [11.067, 10.882, 10.471], [4.972, 7.258, 14.31], [6.244, 10.239, 8.148], [9.965, 2.053, 11.626], [6.28, 2.008, 12.447], [0.17, 6.214, 6.613], [7.063, 5.464, 8.112], [13.328, 0.875, 5.069], [13.357, 6.791, 11.211], [4.894, 13.686, 9.41], [12.418, 12.514, 7.553], [13.834, 11.92, 4.062], [5.38, 1.009, 1.876], [2.541, 0.242, 13.462], [8.641, 1.989, 0.712], [2.008, 3.67, 7.824], [10.924, 10.278, 14.309], [14.437, 10.101, 0.919], [0.324, 6.605, 13.271]], "Se": [[3.336, 8.898, 13.779], [0.726, 8.355, 5.718], [9.604, 10.809, 12.396], [9.216, 4.429, 8.79], [13.282, 9.882, 3.016], [6.798, 0.487, 14.42], [9.19, 0.928, 2.782], [11.184, 7.536, 11.772], [7.747, 4.116, 0.863], [6.726, 7.603, 12.794], [2.538, 12.761, 9.612], [12.975, 9.042, 13.883]], "Te": [[8.077, 7.878, 5.11], [4.563, 12.688, 6.801], [12.923, 4.838, 9.438], [4.475, 2.786, 7.438], [14.012, 8.682, 9.5], [13.464, 11.936, 10.983], [11.72, 13.293, 4.907], [7.864, 0.673, 10.842], [2.778, 12.188, 13.826], [4.012, 1.865, 4.821], [8.304, 11.723, 4.904], [7.481, 7.932, 9.289], [2.943, 1.611, 1.18], [6.004, 7.286, 2.22], [1.09, 4.088, 5.365], [1.681, 6.493, 2.249], [13.298, 4.459, 13.899], [4.033, 4.802, 14.04], [12.029, 6.518, 6.481], [4.481, 6.643, 5.588], [1.198, 14.455, 5.929], [9.04, 4.65, 4.668], [10.17, 8.752, 3.557], [13.704, 1.589, 2.57], [11.619, 10.103, 6.676], [13.076, 4.433, 3.174], [11.495, 5.577, 1.168], [11.94, 2.209, 6.819], [5.504, 4.607, 10.176], [9.497, 4.593, 11.332], [0.852, 13.434, 2.522], [0.82, 1.691, 9.121], [6.397, 11.741, 1.59], [5.822, 11.338, 10.758], [9.87, 12.778, 8.953], [11.484, 12.588, 1.008], [3.492, 9.512, 7.941], [2.22, 5.202, 11.948], [0.693, 11.726, 6.296], [3.887, 1.353, 11.531], [0.02, 1.011, 13.421], [9.098, 8.783, 0.948], [7.74, 1.014, 6.423]]}}, "structure_relaxed_by_dft": {"cubic_cell_side_angstrom": 14.419, "positions_angstrom": {"As": [[10.666, 1.75, 13.879], [3.035, 10.042, 3.299], [3.069, 10.397, 10.46], [1.257, 5.942, 8.726], [11.817, 1.272, 10.198], [5.06, 13.335, 3.228], [5.708, 3.068, 3.122], [3.65, 6.906, 8.182], [0.234, 12.296, 0.134], [13.686, 2.865, 10.829], [6.386, 9.919, 5.348], [10.438, 13.742, 13.318]], "Ge": [[6.787, 4.59, 12.679], [11.147, 8.462, 9.321], [2.131, 8.793, 1.329], [5.444, 9.714, 3.01], [12.486, 14.039, 11.918], [6.44, 13.597, 5.334], [5.282, 7.309, 10.708], [9.172, 10.566, 7.403], [2.651, 7.842, 4.349], [11.393, 4.342, 5.217], [7.882, 2.384, 4.155], [10.993, 10.808, 10.398], [5.085, 7.195, 14.327], [6.249, 10.147, 8.294], [9.89, 2.062, 11.549], [6.174, 2.051, 12.341], [0.127, 6.248, 6.543], [6.968, 5.336, 7.958], [13.264, 0.994, 4.956], [13.357, 6.825, 11.207], [4.869, 13.373, 9.711], [12.411, 12.693, 7.596], [13.777, 11.896, 4.043], [5.357, 0.954, 1.843], [2.507, 0.175, 13.294], [8.558, 1.941, 0.661], [1.95, 3.676, 7.802], [10.844, 10.195, 14.225], [14.406, 9.967, 0.926], [0.33, 6.533, 13.318]], "Se": [[3.461, 8.834, 13.762], [0.783, 8.379, 5.692], [9.516, 10.819, 12.324], [9.077, 4.169, 8.536], [13.224, 9.846, 3.023], [6.728, 0.443, 14.284], [9.105, 0.897, 2.743], [11.13, 7.526, 11.725], [7.664, 4.079, 0.808], [6.834, 7.527, 12.772], [2.485, 12.601, 9.727], [12.888, 8.897, 13.848]], "Te": [[8.118, 7.927, 5.241], [4.608, 12.755, 6.946], [12.861, 4.89, 9.423], [4.451, 2.862, 7.42], [13.905, 8.66, 9.363], [13.39, 11.829, 10.928], [11.684, 13.321, 4.875], [7.788, 0.634, 10.796], [2.825, 12.072, 13.765], [4.004, 1.844, 4.799], [8.287, 11.71, 4.983], [7.487, 7.768, 9.215], [2.936, 1.552, 1.093], [6.043, 7.236, 2.331], [1.107, 4.14, 5.306], [1.863, 6.411, 2.305], [13.117, 4.392, 13.744], [4.082, 4.752, 13.983], [11.927, 6.615, 6.362], [4.541, 6.643, 5.721], [1.247, 0.078, 5.752], [9.02, 4.722, 4.268], [10.109, 8.639, 3.47], [13.598, 1.734, 2.451], [11.772, 10.207, 6.681], [13.03, 4.5, 3.122], [11.332, 5.465, 1.126], [11.809, 2.28, 6.727], [5.45, 4.519, 10.061], [9.494, 4.585, 11.028], [0.855, 13.39, 2.481], [0.7, 1.642, 8.92], [6.41, 11.71, 1.627], [5.623, 10.856, 11.011], [9.846, 12.773, 8.889], [11.459, 12.521, 0.99], [3.507, 9.521, 7.91], [2.263, 5.267, 11.913], [0.741, 11.801, 6.275], [3.81, 1.307, 11.328], [14.384, 0.929, 13.315], [8.975, 8.671, 0.89], [7.713, 1.196, 6.45]]}}, "run_times": ["melt and quench on a learned NEP in LAMMPS, and an anneal on PET-MAD-S 1.6, 6 runs (97 to 103 atoms): 847 to 1,373 s each on 4 vCPUs (AMD EPYC).", "r²SCAN+rVV10 relaxation in VASP, 6 runs (97 to 103 atoms): 713 to 1,306 s each on 16 vCPUs (AMD EPYC, Intel Xeon).", "r²SCAN response to a field in VASP, 2 runs (97 to 103 atoms): 3,116 to 3,178 s each on 16 vCPUs (AMD EPYC).", "r²SCAN+rVV10 force constants in VASP, 2 runs (97 to 103 atoms): 702 s each on 16 vCPUs (AMD EPYC, Intel Xeon).", "r²SCAN+rVV10 elastic constants in VASP, 6 runs (97 to 103 atoms): 858 to 1,418 s each on 16 vCPUs (AMD EPYC, Intel Xeon).", "HSE06 levels in VASP, 4 runs (97 to 103 atoms): 151 to 616 s each on 16 vCPUs (AMD EPYC).", "r²SCAN optical spectrum in VASP, 4 runs (97 to 103 atoms): 539 to 1,023 s each on 16 vCPUs (AMD EPYC, Intel Xeon).", "r²SCAN response to a field in VASP, with no result, 2 runs: 78 to 116 s each on 16 vCPUs (AMD EPYC)."]}